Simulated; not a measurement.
{"series": "Core levels after adsorption of aniline on the bare (110) faces of zinc-blende semiconductors", "what_changes": "the compound", "about": "These values are gathered from the members' own records, and the series may have further members that aren't given here. A pair of members is compared in the methods that have both. The methods disagree on it if two put it in opposite orders, each by more than any stated margin, and it's otherwise too close to tell if one is within that margin. Signs are counted likewise. A percentage is null where the mean size is within the margin. Agreement between methods doesn't show that they're right.", "quantities": [{"quantity": "N 1s binding energy from the clean face's vacuum level, in eV", "methods_and_checks": ["Plane-wave PAW DFT in VASP 6.6.1, as the difference of total energies with and without a core hole, corrected on a surface for the hole's periodic images. Each functional takes the same structure, which r²SCAN+rVV10 in our DFT code relaxed, mostly from a learned potential's proposal. Each element's binding energies are tied to one measured line, so the functionals' agreement on their size shows little, and it's their changes between members that test them. The runs have a frozen core, and on our test molecules r²SCAN's 2p shifts of Al, Si, P and S were on average 6 to 7% larger than all-electron PySCF's, by up to 0.6 eV, and some metals' were off by as large a share or more. A small shift whose initial- and final-state parts nearly cancel can be off by a larger one. A member with unlike atoms of an element gives the sort that its note names. Unless the quantity names an element, that atom can be of another element from one member to the next, as the one that binds comes first. Outside metals each face has its own zero, its vacuum level, so a change of binding energy between faces includes that of their potentials, and spectra wouldn't show it as it stands. Members can differ in their site and coverage, and their own records have the known errors."], "members": [{"member": "bare GaAs(110)", "note": "1s of N in aniline, bonded to 2 H and C, and to Ga of the surface; its sort is unchecked against measurements", "r²SCAN": 405.18, "HSE06": 405.22, "PBEsol": 405.11}, {"member": "bare In₀.₅Ga₀.₅As(110)", "note": "1s of N in aniline, bonded to 2 H and C, and to Ga of the surface; its sort is unchecked against measurements", "r²SCAN": 405.29, "HSE06": 405.32, "PBEsol": 405.21}, {"member": "bare zinc-blende ZnS(110)", "note": "1s of N in aniline, bonded to 2 H and C, and to Zn of the surface; its sort is unchecked against measurements", "r²SCAN": 405.64, "HSE06": 405.67, "PBEsol": 405.6}], "agreement": {"margin": 0.1, "all methods": {"on_each_member's_sign": {"agree": 3, "disagree": 0}, "on_each_pair's_order": {"agree": 2, "disagree": 0, "too_close_to_tell": 1}}, "HSE06 against r²SCAN": {"on_each_member's_sign": {"agree": 3, "disagree": 0}, "on_each_pair's_order": {"agree": 2, "disagree": 0, "too_close_to_tell": 1}, "mean_difference": 0.0333, "mean_absolute_difference_as_percent_of_the_mean_size": 0.0, "mean_absolute_difference_in_changes_between_members_as_percent_of_their_mean_size": 2.2}, "PBEsol against r²SCAN": {"on_each_member's_sign": {"agree": 3, "disagree": 0}, "on_each_pair's_order": {"agree": 2, "disagree": 0, "too_close_to_tell": 1}, "mean_difference": -0.0633, "mean_absolute_difference_as_percent_of_the_mean_size": 0.0, "mean_absolute_difference_in_changes_between_members_as_percent_of_their_mean_size": 8.7}}}, {"quantity": "shift from free aniline's N bonded to 2 H and C, in eV", "methods_and_checks": ["Plane-wave PAW DFT in VASP 6.6.1, as the difference of total energies with and without a core hole, corrected on a surface for the hole's periodic images. Each functional takes the same structure, which r²SCAN+rVV10 in our DFT code relaxed, mostly from a learned potential's proposal. Each element's binding energies are tied to one measured line, so the functionals' agreement on their size shows little, and it's their changes between members that test them. The runs have a frozen core, and on our test molecules r²SCAN's 2p shifts of Al, Si, P and S were on average 6 to 7% larger than all-electron PySCF's, by up to 0.6 eV, and some metals' were off by as large a share or more. A small shift whose initial- and final-state parts nearly cancel can be off by a larger one. A member with unlike atoms of an element gives the sort that its note names. Unless the quantity names an element, that atom can be of another element from one member to the next, as the one that binds comes first. Outside metals each face has its own zero, its vacuum level, so a change of binding energy between faces includes that of their potentials, and spectra wouldn't show it as it stands. Members can differ in their site and coverage, and their own records have the known errors."], "members": [{"member": "bare GaAs(110)", "note": "1s of N in aniline, bonded to 2 H and C, and to Ga of the surface; counted from free aniline's N bonded to 2 H and C; its sort is unchecked against measurements", "r²SCAN": -0.11, "HSE06": -0.05, "PBEsol": -0.19}, {"member": "bare In₀.₅Ga₀.₅As(110)", "note": "1s of N in aniline, bonded to 2 H and C, and to Ga of the surface; counted from free aniline's N bonded to 2 H and C; its sort is unchecked against measurements", "r²SCAN": 0.01, "HSE06": 0.04, "PBEsol": -0.1}, {"member": "bare zinc-blende ZnS(110)", "note": "1s of N in aniline, bonded to 2 H and C, and to Zn of the surface; counted from free aniline's N bonded to 2 H and C; its sort is unchecked against measurements", "r²SCAN": 0.36, "HSE06": 0.39, "PBEsol": 0.29}], "agreement": {"margin": 0.1, "all methods": {"on_each_member's_sign": {"agree": 1, "disagree": 0, "too_close_to_tell": 2}, "on_each_pair's_order": {"agree": 2, "disagree": 0, "too_close_to_tell": 1}}, "HSE06 against r²SCAN": {"on_each_member's_sign": {"agree": 1, "disagree": 0, "too_close_to_tell": 2}, "on_each_pair's_order": {"agree": 2, "disagree": 0, "too_close_to_tell": 1}, "mean_difference": 0.04, "mean_absolute_difference_as_percent_of_the_mean_size": 25.0, "mean_absolute_difference_in_changes_between_members_as_percent_of_their_mean_size": 6.4}, "PBEsol against r²SCAN": {"on_each_member's_sign": {"agree": 2, "disagree": 0, "too_close_to_tell": 1}, "on_each_pair's_order": {"agree": 2, "disagree": 0, "too_close_to_tell": 1}, "mean_difference": -0.0867, "mean_absolute_difference_as_percent_of_the_mean_size": 54.2, "mean_absolute_difference_in_changes_between_members_as_percent_of_their_mean_size": 8.5}}}, {"quantity": "C 1s binding energy from the clean face's vacuum level, in eV", "methods_and_checks": ["Plane-wave PAW DFT in VASP 6.6.1, as the difference of total energies with and without a core hole, corrected on a surface for the hole's periodic images. Each functional takes the same structure, which r²SCAN+rVV10 in our DFT code relaxed, mostly from a learned potential's proposal. Each element's binding energies are tied to one measured line, so the functionals' agreement on their size shows little, and it's their changes between members that test them. The runs have a frozen core, and on our test molecules r²SCAN's 2p shifts of Al, Si, P and S were on average 6 to 7% larger than all-electron PySCF's, by up to 0.6 eV, and some metals' were off by as large a share or more. A small shift whose initial- and final-state parts nearly cancel can be off by a larger one. A member with unlike atoms of an element gives the sort that its note names. Unless the quantity names an element, that atom can be of another element from one member to the next, as the one that binds comes first. Outside metals each face has its own zero, its vacuum level, so a change of binding energy between faces includes that of their potentials, and spectra wouldn't show it as it stands. Members can differ in their site and coverage, and their own records have the known errors."], "members": [{"member": "bare GaAs(110)", "note": "1s of C in aniline, bonded to 2 C and N; its own record has a doubt; its sort is unchecked against measurements. Its energy was slow to settle, probably as electrons drifted into a level that the hole pulls down, so every functional's value may include some or all of that transfer.", "HSE06": 291.01, "PBEsol": 290.95}, {"member": "bare In₀.₅Ga₀.₅As(110)", "note": "1s of C in aniline, bonded to 2 C and N; its own record has a doubt; its sort is unchecked against measurements. Its energy was slow to settle, probably as electrons drifted into a level that the hole pulls down, so every functional's value may include some or all of that transfer.", "HSE06": 291.1, "PBEsol": 290.99}, {"member": "bare zinc-blende ZnS(110)", "note": "1s of C in aniline, bonded to 2 C and N; its sort is unchecked against measurements", "r²SCAN": 291.34, "HSE06": 291.42, "PBEsol": 291.34}]}, {"quantity": "shift from free aniline's C bonded to N and 2 C, in eV", "methods_and_checks": ["Plane-wave PAW DFT in VASP 6.6.1, as the difference of total energies with and without a core hole, corrected on a surface for the hole's periodic images. Each functional takes the same structure, which r²SCAN+rVV10 in our DFT code relaxed, mostly from a learned potential's proposal. Each element's binding energies are tied to one measured line, so the functionals' agreement on their size shows little, and it's their changes between members that test them. The runs have a frozen core, and on our test molecules r²SCAN's 2p shifts of Al, Si, P and S were on average 6 to 7% larger than all-electron PySCF's, by up to 0.6 eV, and some metals' were off by as large a share or more. A small shift whose initial- and final-state parts nearly cancel can be off by a larger one. A member with unlike atoms of an element gives the sort that its note names. Unless the quantity names an element, that atom can be of another element from one member to the next, as the one that binds comes first. Outside metals each face has its own zero, its vacuum level, so a change of binding energy between faces includes that of their potentials, and spectra wouldn't show it as it stands. Members can differ in their site and coverage, and their own records have the known errors."], "members": [{"member": "bare GaAs(110)", "note": "1s of C in aniline, bonded to 2 C and N; counted from free aniline's C bonded to N and 2 C; its own record has a doubt; its sort is unchecked against measurements. Its energy was slow to settle, probably as electrons drifted into a level that the hole pulls down, so every functional's value may include some or all of that transfer.", "PBEsol": -0.45}, {"member": "bare In₀.₅Ga₀.₅As(110)", "note": "1s of C in aniline, bonded to 2 C and N; counted from free aniline's C bonded to N and 2 C; its own record has a doubt; its sort is unchecked against measurements. Its energy was slow to settle, probably as electrons drifted into a level that the hole pulls down, so every functional's value may include some or all of that transfer.", "HSE06": -0.31, "PBEsol": -0.41}, {"member": "bare zinc-blende ZnS(110)", "note": "1s of C in aniline, bonded to 2 C and N; counted from free aniline's C bonded to N and 2 C; its sort is unchecked against measurements", "r²SCAN": 0.01, "HSE06": 0.01, "PBEsol": -0.06}]}, {"quantity": "shift from free aniline's C bonded to H and 2 C, in eV", "methods_and_checks": ["Plane-wave PAW DFT in VASP 6.6.1, as the difference of total energies with and without a core hole, corrected on a surface for the hole's periodic images. Each functional takes the same structure, which r²SCAN+rVV10 in our DFT code relaxed, mostly from a learned potential's proposal. Each element's binding energies are tied to one measured line, so the functionals' agreement on their size shows little, and it's their changes between members that test them. The runs have a frozen core, and on our test molecules r²SCAN's 2p shifts of Al, Si, P and S were on average 6 to 7% larger than all-electron PySCF's, by up to 0.6 eV, and some metals' were off by as large a share or more. A small shift whose initial- and final-state parts nearly cancel can be off by a larger one. A member with unlike atoms of an element gives the sort that its note names. Unless the quantity names an element, that atom can be of another element from one member to the next, as the one that binds comes first. Outside metals each face has its own zero, its vacuum level, so a change of binding energy between faces includes that of their potentials, and spectra wouldn't show it as it stands. Members can differ in their site and coverage, and their own records have the known errors."], "members": [{"member": "bare GaAs(110)", "note": "1s of C in aniline, bonded to H and 2 C; counted from free aniline's C bonded to H and 2 C (the one at 290.07 eV in r²SCAN, 1.39 and 1.39 Å from its heavy neighbours); its own record has a doubt; its sort is unchecked against measurements. Its energy was slow to settle, probably as electrons drifted into a level that the hole pulls down, so every functional's value may include some or all of that transfer. Of its like atoms that share a line, only the one with the hole gives the shift. They differ in the gas, so a step to another member can include a change of atom.", "HSE06": -0.17, "PBEsol": -0.21}, {"member": "bare In₀.₅Ga₀.₅As(110)", "note": "1s of C in aniline, bonded to H and 2 C; counted from free aniline's C bonded to H and 2 C (the one at 289.86 eV in r²SCAN, 1.39 and 1.40 Å from its heavy neighbours); its sort is unchecked against measurements. Of its like atoms that share a line, only the one with the hole gives the shift. They differ in the gas, so a step to another member can include a change of atom.", "HSE06": -0.15, "PBEsol": -0.26}, {"member": "bare zinc-blende ZnS(110)", "note": "1s of C in aniline, bonded to H and 2 C; counted from free aniline's C bonded to H and 2 C (the one at 289.86 eV in r²SCAN, 1.39 and 1.40 Å from its heavy neighbours); its sort is unchecked against measurements. Of its like atoms that share a line, only the one with the hole gives the shift. They differ in the gas, so a step to another member can include a change of atom.", "r²SCAN": 0.28, "HSE06": 0.29, "PBEsol": 0.2}]}, {"quantity": "shift from the substrate's own line, of a surface atom that the species has changed, in eV", "methods_and_checks": ["Plane-wave PAW DFT in VASP 6.6.1, as the difference of total energies with and without a core hole, corrected on a surface for the hole's periodic images. Each functional takes the same structure, which r²SCAN+rVV10 in our DFT code relaxed, mostly from a learned potential's proposal. Each element's binding energies are tied to one measured line, so the functionals' agreement on their size shows little, and it's their changes between members that test them. The runs have a frozen core, and on our test molecules r²SCAN's 2p shifts of Al, Si, P and S were on average 6 to 7% larger than all-electron PySCF's, by up to 0.6 eV, and some metals' were off by as large a share or more. A small shift whose initial- and final-state parts nearly cancel can be off by a larger one. A member with unlike atoms of an element gives the sort that its note names. Unless the quantity names an element, that atom can be of another element from one member to the next, as the one that binds comes first. Outside metals each face has its own zero, its vacuum level, so a change of binding energy between faces includes that of their potentials, and spectra wouldn't show it as it stands. Members can differ in their site and coverage, and their own records have the known errors."], "members": [{"member": "bare GaAs(110)", "note": "2p3/2 of surface Ga bonded to 3 As, and to N of the species; its sort is unchecked against measurements", "r²SCAN": 0.05, "HSE06": 0.06, "PBEsol": 0.05}, {"member": "bare In₀.₅Ga₀.₅As(110)", "note": "2p3/2 of surface Ga bonded to 3 As, and to N of the species; its sort is unchecked against measurements", "r²SCAN": 0.08, "HSE06": 0.09, "PBEsol": 0.07}, {"member": "bare zinc-blende ZnS(110)", "note": "2p3/2 of surface Zn bonded to 3 S, and to N of the species; its sort is unchecked against measurements", "r²SCAN": -0.21, "HSE06": -0.21, "PBEsol": -0.18}], "agreement": {"margin": 0.1, "all methods": {"on_each_member's_sign": {"agree": 1, "disagree": 0, "too_close_to_tell": 2}, "on_each_pair's_order": {"agree": 2, "disagree": 0, "too_close_to_tell": 1}}, "HSE06 against r²SCAN": {"on_each_member's_sign": {"agree": 1, "disagree": 0, "too_close_to_tell": 2}, "on_each_pair's_order": {"agree": 2, "disagree": 0, "too_close_to_tell": 1}, "mean_difference": 0.00667, "mean_absolute_difference_as_percent_of_the_mean_size": 5.9, "mean_absolute_difference_in_changes_between_members_as_percent_of_their_mean_size": 3.4}, "PBEsol against r²SCAN": {"on_each_member's_sign": {"agree": 1, "disagree": 0, "too_close_to_tell": 2}, "on_each_pair's_order": {"agree": 2, "disagree": 0, "too_close_to_tell": 1}, "mean_difference": 0.00667, "mean_absolute_difference_as_percent_of_the_mean_size": 11.8, "mean_absolute_difference_in_changes_between_members_as_percent_of_their_mean_size": 13.8}}}]}